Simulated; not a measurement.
{"formula": "SnGe7", "space_group": "P-43m", "property": "dilute substitutional solute", "of": {"solute": "As"}, "method": {"name": "r²SCAN supercell, relaxed in a fixed cell and corrected for its strain", "program": "dft", "known_error": "In pure non-magnetic metals, plain r²SCAN missed 22 measured heats of solution by 0.13 eV on average and up to 0.5, 32 changes of volume by 0.6 Å³ and up to 3.8, with transition metals' the worst, and 18 bindings with a vacancy by 0.07 eV and up to 0.2, and all three heats at saturation were 0.3 to 0.7 eV too high; no compound was checked."}, "notes": ["One atom of As took the place of one of Sn or Ge in a supercell of 48 atoms that repeats every 10.0 Å, and the atoms were relaxed in the fixed cell. Each of three unlike sites was calculated.", "No site between the atoms was calculated. Each relaxation kept its starting symmetry, so a lower form with less would have been missed. Zero-point motion and the entropy of vibrations are left out.", "An element's sites are numbered in the order in which the structure lists them.", "The values leave out spin–orbit coupling.", "The remaining notes are on the crystal's structure and ground state.", "r²SCAN puts grey tin, the reference for Sn, about 0.1 eV per atom too far below white tin, the metal (against the real difference in Mehl et al., arXiv:2010.07168). So a metal's formation energy can be about 0.1 eV too high for each Sn atom, as our fit to measured intermetallics also finds, with a wide scatter. That changes its energy above the hull only where elemental Sn is a competing phase."], "caution": "Some of these results are doubtful; see the notes after them.", "values": {"replaces": "Sn", "heat_of_solution_from_its_element_eV": 0.26, "chemical_potential_of_the_replaced_atom_for_that_heat_from_its_element_eV": 0.0, "heat_of_solution_at_saturation_eV": 0.42, "change_of_volume_Å3_per_solute_atom": -3.4}, "structure": {"cell": {"a": 5.795}, "sites": [["Sn", "1a", 0, 0, 0], ["Ge", "3c", 0, 0.5, 0.5], ["Ge", "4e", 0.2584, 0.2584, 0.2584]], "relaxed_in": "r²SCAN", "starting_structure": "an ordered model of a disordered alloy, made by putting other elements into a structure from the Materials Project or the Crystallography Open Database and relaxing it with the learned potential PET-OMat"}, "ground_state": {"method": "r²SCAN", "program": "dft", "energy_above_hull_meV_per_atom": 35, "magnetic_order": "none"}, "notes_on_the_results": {"notes": ["Its heat of solution on Sn is 0.26 eV, counted from black As (space group Cmce, not its usual form). That is for the growth of the host that favours the solute most, with a chemical potential, counted from the element at 0 K, of 0.00 eV for Sn, in equilibrium with elemental Ge. It would be 0.44 eV on Ge2 and 0.56 eV on Ge1, in the growth that favours each. At saturation the heat on Sn is 0.42 eV, with chemical potentials, counted from the elements at 0 K, of −0.15 eV for As and 0.00 eV for Sn, in equilibrium with elemental Ge and solid SnAs (structure by analogy). That heat depends on how stable solid SnAs really is, for which only a predicted structure was used. The higher that is, the less dissolves. The host lies 35 meV per atom above its competing phases, which set the chemical potentials. Its own atoms' are on average that much higher, and one element's may be several times that, which would shift the heats.", "Relaxing moves the nearest atoms: 4 Ge by 0.09 Å inwards on average. By the cell's stress and the host's bulk modulus, each atom of As would shrink the crystal by 3.4 Å³, or 14% of a mean atom's volume. No moment was put on the solute.", "Only the neutral solute was calculated. The host's bands only touch or overlap slightly, so the real crystal may have a gap, and a charged solute may then cost less.", "The remaining notes are on the crystal's structure and ground state.", "The ground state's bands, in r²SCAN, touch or overlap only slightly, and that functional can close a real gap."]}, "run_times": {"this_property": ["Choice of a supercell: 3 s on 16 vCPUs (AMD EPYC).", "r²SCAN single point, 3 runs (8 atoms, 864 k-points): 65 to 88 s each on 4 vCPUs (AMD EPYC), summing to 3.7 min.", "r²SCAN single point, 3 runs (48 atoms, 144 k-points): 2.7 to 5.5 min each on 16 vCPUs (AMD EPYC), summing to 11 min.", "r²SCAN relaxation in a fixed cell, 6 runs (48 atoms, 18 k-points): from 41 s to 61 s (both of those: 4 steps) on 16 vCPUs (AMD EPYC), summing to 5.0 min.", "Together these used 4.6 vCPU-hours.", "Its runs, timed or not, include those on the perfect crystal, but not any shared ones behind its elements' energies and its competing phases."]}}